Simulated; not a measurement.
{"formula": "Cu3Fe4CmO12", "space_group": "Im-3", "property": "orbital make-up of the electronic states", "method": {"name": "r²SCAN+U (U = 3 eV on Cu and 2.5 eV on Fe), with Löwdin's projections of the states", "program": "our DFT code", "known_error": "In our tests on eleven compounds of Cr to Ni, VASP's U, which acts on other orbitals than our DFT code's, gave the d states 1 to 9 points more of the valence edge, in one made the lowest empty state another band's, and moved the d states' centre up by up to 0.4 eV and the anion's p down by up to 0.6 in the five where those were compared, while another choice of orbitals often changes a share by 10 to 60% of itself."}, "notes": ["Our DFT code projects the states on free atoms' orbitals, made orthogonal by Löwdin's method, and our own script averages over energy, so counts and shares are approximate.", "A shell's centre is the mean energy of the middle 80% of its filled states, over all its element's atoms, and its marks are the means around their 10% and 90% points. Its count includes its share of the bonds, so a formally empty shell has one too.", "What a shell has below the lowest energy that is counted, as in the 2s bands of N, O and F, is left out, so its count can be short.", "Energies are from the valence-band top, and states are counted down to −12 eV. A shell may have gaps between its marks, so its centre is a mean and needn't be a level. Weight in a distant band can pull a mark far out, and the centre too.", "The U lowers the filled states of the shell that it acts on and raises the empty ones, so these figures depend on its size.", "In reality the 5f states of Cm are much changed by spin–orbit coupling and by correlation, which are left out, so their figures are only a rough guide.", "The shares of the highest filled and the lowest empty state are means over any states that are degenerate with them. Those within 0.3 eV can differ, since a flatter band nearby can outweigh that state.", "The rest of the states lies in shells that aren't named, such as most elements' outer s, or in no orbital, as between the atoms. Most metals' empty p shells aren't projected on, so their neighbours' counts and shares take in part of that weight.", "The d shell of Cm is wide enough to take in part of the neighbours' states, so its weight in the filled states can be too high.", "The remaining notes are on the crystal's structure and ground state.", "Nearly all the compounds of Cm from which the hull is built are copies of like elements' compounds, so a missing competing phase is likelier than usual.", "In our tests on oxides, the gap in r²SCAN with a U missed measured ones by 0.5 eV on average, and was about as often too wide as too narrow.", "With spin–orbit coupling a gap in r²SCAN+U is usually too narrow, so it needn't be nearer the real one than the gap without.", "r²SCAN+U can choose the wrong magnetic order, or give one to a crystal that really has none."], "caution": "The crystal's structure or ground state is in some doubt; see the notes after the results.", "structure": {"cell": {"a": 7.4}, "sites": [["Cu", "6b", 0, 0.5, 0.5], ["Fe", "8c", 0.25, 0.25, 0.25], ["Cm", "2a", 0, 0, 0], ["O", "24g", 0, 0.1665, 0.3099]], "relaxed_in": "r²SCAN+U (U = 3 eV on Cu and 2.5 eV on Fe)", "starting_structure": "a guess, made by putting other elements into another crystal's structure, with its cell estimated from like compounds, by learned potentials and a fit to DFT's volumes"}, "values": {"filled_shells": {"Cu 3d": {"electrons_per_atom": 9.1, "centre_eV": -3.97, "lower_mark_eV": -5.7, "upper_mark_eV": -2.0}, "Fe 3d": {"electrons_per_atom": 5.6, "centre_eV": -5.6, "lower_mark_eV": -6.9, "upper_mark_eV": -1.6}, "Cm 6d": {"electrons_per_atom": 1.1, "centre_eV": -3.44, "lower_mark_eV": -6.4, "upper_mark_eV": -1.2}, "Cm 5f": {"electrons_per_atom": 7.1, "centre_eV": -1.12, "lower_mark_eV": -2.1, "upper_mark_eV": -0.3}, "O 2p": {"electrons_per_atom": 5.0, "centre_eV": -3.05, "lower_mark_eV": -6.1, "upper_mark_eV": -0.7}}, "shares_within_0.3_eV_of_the_valence_band_top_percent": {"O 2p": 62, "Cm 5f": 22, "Fe 3d": 10, "Cu 3d": 3, "the rest": 2}, "shares_within_0.3_eV_of_the_conduction_band_bottom_percent": {"O 2p": 52, "Cu 3d": 33, "Fe 3d": 9, "Cm 5f": 1, "Cm 6d": 1, "the rest": 4}, "shares_of_the_highest_filled_state_percent": {"O 2p": 63, "Cm 5f": 28, "Fe 3d": 7, "the rest": 1}, "shares_of_the_lowest_empty_state_percent": {"O 2p": 49, "Cu 3d": 34, "Fe 3d": 10, "Cm 5f": 2, "Cm 6d": 1, "the rest": 5}}, "ground_state": {"method": "r²SCAN+U", "program": "our DFT code", "energy_above_hull_meV_per_atom": 30, "magnetic_order": "antiferromagnetic"}, "notes_on_the_results": {"notes": ["The remaining notes are on the crystal's structure and ground state.", "The electrons with a U may settle in several states, and this is the lowest that a search found in this cell.", "The ground state's band edges weren't searched for again with spin–orbit coupling, so its gap with that may be too wide."]}, "run_times": {"this_property": ["Our DFT code, r²SCAN+U single point with density of states (40 atoms, 4×4×4 k-mesh, 8×8×8 k-mesh for the density of states, spin-polarised): 5.2 min on 16 vCPUs (Intel Xeon)."]}}